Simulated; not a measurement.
{"formula": "Hf2RuRh", "space_group": "Pmma", "property": "Bader charges", "method": {"name": "r²SCAN, with Bader's analysis of the density", "program": "our DFT code", "known_error": "In our tests on over 100 crystals, our DFT code's and VASP's mean charges of an element differed by 0.01 e in the median, and by about 0.3 e at most, in perchlorates, where our DFT code's match a calculation with all the electrons."}, "notes": ["A Bader charge is not an oxidation state: in a salt it's usually smaller, and in an alloy it also counts how the atoms share the space.", "Our own script averages the atoms' charges, and gives any maximum of the density on a bond between two like atoms of a non-metal or metalloid to those atoms.", "Electrons between the atoms, as in an electride, count as an atom's unless the density has a maximum there.", "The values leave out spin–orbit coupling."], "structure": {"cell": {"a": 4.583, "b": 3.243, "c": 9.154}, "sites": [["Hf", "2e", 0.25, 0, 0.1231], ["Hf", "2e", 0.25, 0, 0.6265], ["Ru", "2f", 0.25, 0.5, 0.8741], ["Rh", "2f", 0.25, 0.5, 0.3738]], "relaxed_in": "r²SCAN", "starting_structure": "a calculated one from the Alexandria database"}, "values": {"mean_charges_e": {"Hf": 1.58, "Ru": -1.59, "Rh": -1.58}, "mean_basin_volumes_Å3": {"Hf": 13.1, "Ru": 21.0, "Rh": 20.9}}, "ground_state": {"method": "r²SCAN", "program": "our DFT code", "energy_above_hull_meV_per_atom": 45, "magnetic_order": "none"}, "run_times": {"this_property": ["Our DFT code, r²SCAN single point with Bader charges (8 atoms, 640 k-points): 52 s on 4 vCPUs (Intel Xeon)."]}}